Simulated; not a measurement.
{"formula": "La7Br12Cl", "space_group": "R-3", "property": "effective masses", "method": {"name": "r²SCAN+rVV10 without spin–orbit coupling or phonons, as the bare bands' conductivity masses, averaged over each edge's carriers at 300 K", "program": "The DFT code and BoltzTraP2 26.3.1", "known_error": "In our tests against HSE06 with spin–orbit coupling, r²SCAN's mean masses were 8% off for the electrons of 12 semiconductors and 13% off for the holes of nine, which were mostly too light."}, "notes": ["A carrier's mass is the harmonic mean over directions.", "The distance to the next band is the least at one k-point, among the states within 0.1 eV of the edge.", "Coordinates of k are in the reciprocal axes of the conventional cell."], "caution": "Some of these results are doubtful; see the notes after them.", "structure": {"cell": {"a": 14.992, "c": 10.11}, "sites": [["La", "3a", 0, 0, 0], ["La", "18f", 0.0447, 0.1635, 0.3341], ["Br", "18f", 0.0236, 0.589, 0.1644], ["Br", "18f", 0.053, 0.1951, 0.8474], ["Cl", "3b", 0, 0, 0.5]], "relaxed_in": "r²SCAN+rVV10", "starting_structure": "a calculated one from the Open Quantum Materials Database"}, "values": {"electron_mass_mₑ": 1.5, "electron_masses_by_direction_mₑ": {"in the ab plane": 5.8, "along c": 0.63}, "electron_density_of_states_mass_mₑ": 4.7, "effective_density_of_conduction_states_at_300_K_per_cm3": 2.6e+20, "conduction_bottom_at": "zone-boundary point k = (0.5, 0, 0.5)", "distance_to_the_next_conduction_band_eV": 0.0, "hole_mass_mₑ": 0.4, "hole_masses_by_direction_mₑ": {"in the ab plane": 41, "along c": 0.13}, "hole_density_of_states_mass_mₑ": 3.7, "effective_density_of_valence_states_at_300_K_per_cm3": 1.8e+20, "valence_top_at": "Γ", "distance_to_the_next_valence_band_eV": 0.62}, "ground_state": {"method": "r²SCAN+rVV10", "program": "dft", "energy_above_hull_meV_per_atom": 35, "magnetic_order": "none"}, "notes_on_the_results": {"notes": ["HSE06 puts the conduction bottom at Γ, so the electrons' masses may differ from these.", "The remaining notes are on the crystal's structure and ground state.", "In r²SCAN+rVV10, a gap as narrow as this crystal's is often half the real one, or less."]}, "run_times": {"this_property": ["r²SCAN+rVV10 single point with band energies, 6 runs (20 atoms, 54 k-points): from 13 s (bands at 19 k-points) to 85 s (bands at 265 k-points) on 16 vCPUs (Intel Xeon), summing to 5.6 min.", "BoltzTraP2, band interpolation and Boltzmann transport (20 atoms, 7 bands, 663 irreducible k-points): 10 s on 4 vCPUs (AMD EPYC).", "Together these used 90 vCPU-minutes."]}}